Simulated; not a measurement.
{"formula": "Rh2Ge", "space_group": "Pnma", "property": "orbital make-up of the electronic states", "method": {"name": "r²SCAN, with Löwdin's projections of the states", "program": "our DFT code", "known_error": "In our tests on 61 crystals, our DFT code and VASP agreed within 0.05 eV on a centre and 1 point on a share nine times in ten, but another choice of orbitals often changes a share by 10 to 60% of itself, and typically moves a centre by 0.1 eV, or by 0.3 for an early metal's d and 0.7 for a metal's p."}, "notes": ["Our DFT code projects the states on free atoms' orbitals, made orthogonal by Löwdin's method, and our own script averages over energy, so counts and shares are approximate.", "A shell's centre is the mean energy of the middle 80% of its filled states, over all its element's atoms, and its marks are the means around their 10% and 90% points. Its count includes its share of the bonds, so a formally empty shell has one too.", "Energies are from the Fermi level, and states are counted down to −12 eV, or −17 for Ge 4s and Ge 4p. A shell may have gaps between its marks, so its centre is a mean and needn't be a level. Weight in a distant band can pull a mark far out, and the centre too.", "Densities of states are of both spins, and are converged to about 5%, except beside narrow peaks and in dips. Those at the Fermi level are averaged over about 0.1 eV, so beside a steep edge they take in its tail.", "The rest of the states lies in shells that aren't named, such as most elements' outer s, or in no orbital, as between the atoms. Most metals' empty p shells aren't projected on, so their neighbours' counts and shares take in part of that weight."], "structure": {"cell": {"a": 5.496, "b": 4.009, "c": 7.574}, "sites": [["Rh", "4c", 0.0301, 0.25, 0.2034], ["Rh", "4c", 0.1617, 0.25, 0.5695], ["Ge", "4c", 0.2151, 0.25, 0.8951]], "relaxed_in": "r²SCAN", "starting_structure": "a measured one from the Crystallography Open Database"}, "values": {"filled_shells": {"Rh 4d": {"electrons_per_atom": 8.3, "centre_eV": -2.75, "lower_mark_eV": -5.3, "upper_mark_eV": -0.8}, "Ge 4s": {"electrons_per_atom": 1.3, "centre_eV": -9.83, "lower_mark_eV": -11.0, "upper_mark_eV": -4.9}, "Ge 4p": {"electrons_per_atom": 2.6, "centre_eV": -4.59, "lower_mark_eV": -6.3, "upper_mark_eV": -1.8}}, "states_at_the_fermi_level_per_eV_per_atom": 0.79, "mean_states_per_eV_per_atom_in_ranges_from_the_fermi_level": {"−1.5 to 0 eV": 1.02, "−0.3 to 0 eV": 0.64, "0 to 0.3 eV": 0.73, "0 to 1.5 eV": 0.42}, "shares_at_the_fermi_level_percent": {"Rh 4d": 90, "Ge 4p": 6, "Ge 4s": 1, "the rest": 3}, "states_at_the_fermi_level_per_eV_per_atom_of_its_element": {"Rh 4d": 1.07, "Ge 4s": 0.03, "Ge 4p": 0.15}}, "ground_state": {"method": "r²SCAN", "program": "our DFT code", "energy_above_hull_meV_per_atom": 0, "magnetic_order": "none"}, "notes_on_the_results": {"notes": ["Within 1.5 eV of the Fermi level the density of states, per eV and atom and averaged over about 0.1 eV, is highest (1.42) at −1.35 eV. Within 1.5 eV of the Fermi level it is lowest (0.23) at +1.05 eV."]}, "run_times": {"this_property": ["Our DFT code, r²SCAN single point with density of states (12 atoms, 315 k-points, 1,728-point k-mesh for the density of states): 32 s on 16 vCPUs (AMD EPYC)."]}}